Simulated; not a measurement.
{"formula": "Cu12AuGa3", "space_group": "P4/mmm", "property": "Mössbauer parameters", "of": {"nucleus": "197Au"}, "method": {"name": "r²SCAN", "program": "dft", "known_error": "Those of linear gold(I) were 11 to 38% too small, and those of square-planar gold(III) up to 1.9 mm/s off, most of all where the measured one is near zero."}, "notes": ["Spin–orbit coupling is left out, which can move the gradients at and beside Au. In our tests it moved some heavy elements' by next to nothing, and Bi's in Bi₂Se₃ by over half.", "The line was fitted to shifts from −1.47 to +2.45 mm/s, so one outside that range may be further off."], "caution": "Some of these results are doubtful; see the notes after them.", "values": {"sites": {"Au": {"isomer_shift_mm_per_s": null, "quadrupole_splitting_mm_per_s": 0.16}}}, "structure": {"cell": {"a": 3.69, "c": 14.541}, "sites": [["Cu", "1a", 0, 0, 0], ["Cu", "1b", 0, 0, 0.5], ["Cu", "2g", 0, 0, 0.2553], ["Cu", "4i", 0, 0.5, 0.1316], ["Cu", "4i", 0, 0.5, 0.3772], ["Au", "1c", 0.5, 0.5, 0], ["Ga", "1d", 0.5, 0.5, 0.5], ["Ga", "2h", 0.5, 0.5, 0.2526]], "relaxed_in": "r²SCAN", "starting_structure": "a calculated one from the Alexandria database"}, "ground_state": {"method": "r²SCAN", "program": "dft", "energy_above_hull_meV_per_atom": 10, "magnetic_order": "none"}, "notes_on_the_results": {"notes": ["The parameters are for atoms at rest. Velocities are for the γ ray of 77.3 keV. The splitting has the sign of eQVzz, for the ground level's tabulated quadrupole moment Q of +547 mb (Stone, IAEA, INDC(NDS)-0833, 2021).", "At Au the isomer shift comes out as +2.84 mm/s.", "At Au, a coarser mesh of k-points changes the quadrupole splitting by 0.05 mm/s.", "So its gradient, in 10²¹ V/m², isn't given as a value: Vzz = +1.46 along c and η = 0.", "By Löwdin's projections in the DFT code, Au's d orbitals hold 9.73 electrons, and dxy + dx²−y² − (dxz + dyz)/2 − dz² is +0.01, with z along the axis of Vzz. These counts move charge from anions to cations, so they compare only between sites with like neighbours, and to about 0.03 electron. A positive imbalance makes Vzz more positive, but uneven p orbitals, which aren't counted, often outweigh it.", "The isomer shift is against a source in Pt, from the density at the nucleus by a straight line that is fitted to the measured shifts of 12 sites. It misses those by nearly a fifth of their range, so the shift isn't given as a value."]}, "run_times": {"this_property": ["r²SCAN single point with electric field gradients (16 atoms, 864 k-points): 49 s on 4 vCPUs (Intel Xeon).", "r²SCAN single point with electric field gradients on a coarser k-mesh as a check (16 atoms, 484 k-points): 45 s on 4 vCPUs (Intel Xeon).", "r²SCAN single point (16 atoms, 1,176 k-points): 38 s on 16 vCPUs (AMD EPYC).", "Together these used 16 vCPU-minutes."]}}